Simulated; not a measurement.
{"formula": "Ca2MnPt3Ga4", "space_group": "P-4m2", "property": "magnetic ground state among collinear orders", "method": {"name": "r²SCAN", "program": "dft", "known_error": "On metals of V to Ni other than oxides and halides in our tests, it told rightly whether a magnet has a net moment or is an antiferromagnet in 82 of 96, made strong magnets' net moments 14% too large on average, and gave moments to 13 of 22 that have no magnetic order. Its competing phases and elements may have used any of our builds. Put on one zero, their energies agreed within 0.13 meV per atom in nine of ten, but about one magnetic run in fifty ended in another state."}, "notes": ["The moments are spins alone, and a site's is that within a sphere whose radius is about 0.4 of its atom's shortest bond.", "A label such as Ga3 counts that element's sites, in the structure's order.", "The values with spin–orbit coupling rest on a further run, with no atom moved and the spins started along c. All the others leave it out.", "Plain r²SCAN's moments in the antiferromagnetic metals that we tested were about right where the measured ones are large, but 1 to 2 μB too high where those are about 2 μB or less. Plain r²SCAN also gives moments, small or large, to many metals that have no magnetic order."], "caution": "Some of these results are doubtful; see the notes after them.", "structure": {"cell": {"a": 4.125, "c": 11.004}, "sites": [["Ca", "2g", 0, 0.5, 0.2526], ["Mn", "1a", 0, 0, 0], ["Pt", "1b", 0.5, 0.5, 0], ["Pt", "2g", 0, 0.5, 0.6338], ["Ga", "1c", 0.5, 0.5, 0.5], ["Ga", "1d", 0, 0, 0.5], ["Ga", "2g", 0, 0.5, 0.8609]], "relaxed_in": "r²SCAN", "starting_structure": "a calculated one from the Alexandria database"}, "values": {"magnetic_order": "antiferromagnetic", "kind_of_order_is_decided_in_this_method": true, "net_moment_μB_per_formula_unit": 0.0, "site_moments_μB": {"Mn": [3.82, -3.82], "Ga3": [0.05, -0.05, 0.0]}, "with_spin_orbit": {"sizes_of_spin_moments_μB": {"Mn": 3.82}}, "without_it_on_the_same_k_points": {"sizes_of_spin_moments_μB": {"Mn": 3.83}}, "list_of_orders": [{"order": "the ground state's order (spins opposed in half of the Mn–Mn pairs at 4.14 Å and none at 10.93 Å)", "energy_meV_per_magnetic_atom": -93}, {"order": "spins opposed in half of the Mn–Mn pairs at 4.14 Å and all at 10.93 Å", "energy_meV_per_magnetic_atom": -91}, {"order": "parallel spins", "energy_meV_per_magnetic_atom": 0}, {"order": "spins opposed in none of the Mn–Mn pairs at 4.14 Å and all at 10.93 Å", "energy_meV_per_magnetic_atom": 18.5}, {"order": "spins opposed in all of the Mn–Mn pairs at 4.14 Å and none at 10.93 Å", "energy_meV_per_magnetic_atom": 83}]}, "ground_state": {"method": "r²SCAN", "program": "dft", "energy_above_hull_meV_per_atom": 28}, "notes_on_the_results": {"notes": ["By their coarse meshes of k-points, the list's energies can be several meV off.", "Spins are opposed in half of the Mn–Mn pairs at 4.12 Å and in all at 5.83 Å. The spins form alternating (100) layers, 4.1 Å apart.", "This is the lowest state found from six collinear starts. The list's distances and energies, per Mn, are from rougher runs with fewer k-points, on the structure relaxed from parallel spins. With the two compared states relaxed and with the full k-points, this state lies 99 meV per Mn below parallel spins. The list leaves out further states, from +97 up.", "In its magnetic order, a distortion strains the crystal by up to 0.3% and shifts atoms by up to 0.01 Å, which is averaged out in the structure that is given."]}}